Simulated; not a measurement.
{"property": "capture of carriers at a defect's level", "host": "α-Al₂O₃", "formula": "Al2O3", "space_group": "R-3c", "defect": "C on a site of Al next to Hf on a site of Al", "symbol": "C_Al–Hf_Al", "level": "(-1/-2)", "method": "Every value is calculated by DFT, and not measured, in our plane-wave PAW DFT code. Each is under its method's name: the screened hybrid HSE06; DD-r²SCAN, which is r²SCAN with a share of 1/ε∞ = 0.322 of unscreened exact exchange; the middle-range hybrid HISS; or plain r²SCAN, whose gap is too narrow. The cell has 190 sites, on r²SCAN's lattice, with one mean-value k-point and smooth cutoffs centred on 510 eV (HSE06 and HISS) and 540 eV (DD-r²SCAN and r²SCAN). Each charge's start came from a search of many sites, shapes and spins in r²SCAN and HSE06, on an earlier build. HSE06 relaxed those starts. To find two states that a downhill path joins, one charge's structure is then given the other charge and relaxed. Each method relaxed both states at those spins, and followed each along the line through the minima, with closed shells kept unpolarised. Lower electronic states were searched for at both minima's structures, and not at the other points. The points take a looser SCF tolerance than the default, which moved a test's energy by under 0.2 meV. Where the carrier leaves its orbital on the defect, the difference of the two curves is extended as a straight line. Levels have Kumagai and Oba's correction (Phys. Rev. B 89, 195205), and count from that method's own band edges. The ions beyond the cell are added, as a second vibration that a point charge displaces, to the relaxation energies, Huang–Rhys factors, light, barriers and cross-sections. Cross-sections follow Alkauskas, Yan and Van de Walle (Phys. Rev. B 90, 075202), on each method's anharmonic curves. All take HSE06's electron–phonon coupling with the bands within 26 meV of the edge, uncorrected for the cell's charge, and a point charge's Sommerfeld factor at HSE06's harmonic mean mass. That analysis is by our own code. There is no spin–orbit coupling, dispersion term, vibrational entropy or narrowing of the gap by vibrations.", "lab_check": {"result": "This kind missed most of the marks that were set before it was compared with measurements. Only its levels passed. The figures are HSE06's, mostly for Si, Ge and GaN, and no gate oxide or silicon nitride was checked.", "levels": "Passed in HSE06 and DD-r²SCAN, and missed in the other two. 55 of 57 were found, and missed by 0.13 eV on average (10% of the gap), and by up to 0.67. DD-r²SCAN's missed by 0.13, HISS's by 0.18 and r²SCAN's by 0.28. Differences within a host missed by 0.14 eV, which is 90% of their mean size, though those over 0.2 eV had the right sign in 93% of pairs. The only three in oxides (Ga₂O₃ and ZnO) were all about 0.4 eV too shallow (34 to 71% of their depth). HSE06's gaps of GaN and AlN are 8% too narrow, and the other hybrids' 5 to 16% too wide. Oxides' gaps may be further off.", "relaxation_energies": "Missed. 20 were too large by 0.17 eV on average (53% of the measured mean), as an offset and not a factor, and the other hybrids' were larger still. In GaN about 0.07 eV of that comes from how the measured ones are defined. Changes within a host were good to 28%, and those over 0.1 eV had the right sign in 96% of pairs. Ten phonon energies were 37% too low, largely as they leave out the ions beyond the cell.", "light": "Missed. All 16 energies were too low, by 0.45 eV on average (17%; DD-r²SCAN's missed by 12% and HISS's by 11%) and by up to 1.3 in ZnO, though changes over 0.2 eV within a host all had the right sign. Ten widths in GaN were within 11% on average, but their order was unreliable.", "cross_sections": "Missed badly. 30 of 44 got a value. The 16 that release under three times their relaxation energy were off by a median factor of 10, and by up to 10⁵. The other 14 were off by a median factor of about 6,000, and by up to 10¹⁰ or more, nearly all too low, as were all 7 at attractive centres.", "barriers": "Missed. The cross-sections' own had a value for only 11, which missed by 0.02 eV on average, or as much as their size. Of the 16 classical barriers on the curves, 8 were under 0.1 eV, and the rest were 0.12 to 2.3 eV. So a high barrier or a small cross-section here doesn't show that the real capture is slow."}, "known_error": "A random sample, of 69 levels of 25 defects, was repeated in HSE06 in a cell about twice as large, at one k-point. In gaps over 2 eV the levels moved by 0.3% of the gap on average, the relaxation energies by 1.5% of their mean and the barriers by 5% of theirs. In narrower gaps those were 1.3%, 7% and 27%, the last mostly in a few cases. Cross-sections typically moved under twofold, but at worst by over 10⁵ (in Ge). By the later, fuller set of those repeats, about one in nine distances between the minima, and one in seven Huang–Rhys factors, moved by 10% or more. Searching 26 crossings in all coordinates changed their barriers by about 20% of their mean, and lowered 5 by over 0.1 eV. In a small cell, VASP's HSE06 repeated 172 sums of the two relaxation energies to 0.3% of their mean in the wider gaps, and to 0.5% in the narrower. In one more it ended in another electronic state, and was 55% higher. A barrier that rests on an extended curve is rough. Searching 61 defects again, with three times the random moves, found a lower state at 7 of their 183 stable charges (4%).", "definitions": "Q is the mass-weighted distance along the straight line from the higher charge's minimum (x = 0) to the lower's (x = 1). A charge's relaxation energy is its energy at the other's structure above its own minimum. Its phonon energy is from the cell's curvature along Q about that minimum, and its Huang–Rhys factor counts the phonons in its relaxation. A barrier on the curves is the least classical energy at which the two states meet, with the carrier at its band's edge. Tunnelling or a crossing off the line can make a real activation energy far lower, and a repulsive centre's field adds to it. Marcus's is (released − λ)²/4λ, for the mean relaxation energy λ, where the two are within twofold. A capture is inverted if it releases more than the final charge's relaxation energy. Light's energies are vertical ones, between the level and that band's edge. They're given where they lie in the gap and both charges keep the carrier on the defect, and don't show that it glows. A width is at half height, for a Gaussian. It takes one vibration along the line for all those in the cell, and so is narrower than they would give wherever soft and stiff ones both take part. A cross-section is for direct capture by many phonons alone, into one final structure, and is the coefficient over √(3kT/m), with the density-of-states mass. It leaves out capture through excited or hydrogen-like states, other vibrations, Auger capture and light, so a real one can be far larger. The carrier is taken to be in its band, though many oxides trap holes by themselves. A host's atom between the sites, with an empty site beside it, has sometimes just swung aside by about 1 Å, with its bonds whole. A small v is a vacancy.", "notes_with_values_in_HSE06_unless_they_name_another_method": ["Some of these results are doubtful; see the notes after them."], "band_gap_eV": {"HSE06": 8.11, "DD-r²SCAN": 10.15, "HISS": 9.45, "r²SCAN": 7.15}, "level_above_valence_band_eV": {"HSE06": 7.0, "DD-r²SCAN": 7.86, "HISS": 7.42, "r²SCAN": 6.15}, "distance_between_the_minima_u½Å": {"HSE06": 1.84, "DD-r²SCAN": 5.4, "HISS": 5.39, "r²SCAN": 2.73}, "longest_move_of_an_atom_Å": {"HSE06": 0.18, "DD-r²SCAN": 0.94, "HISS": 0.93, "r²SCAN": 0.45}, "part_of_each_relaxation_energy_from_ions_beyond_the_cell_eV": 0.39, "states": [{"charge": -1, "net_spin_μB": 1, "structure_in_HSE06": "One C lies between the sites, with 2 O at 1.43 to 1.46 Å and 1 Hf at 2.22 Å. One Hf lies on a 6-fold site of Al, with 6 O at 1.99 to 2.22 Å and 1 C at 2.22 Å. A 6-fold site of Al is empty, 1.41 Å from the C and 3.58 Å from the Hf. Those two atoms are 2.22 Å apart.", "relaxation_energy_eV": {"HSE06": 1.52, "DD-r²SCAN": 3.5, "HISS": 3.57, "r²SCAN": 1.84}, "phonon_energy_meV": {"HSE06": 55, "DD-r²SCAN": 74, "HISS": 77, "r²SCAN": 61}, "Huang_Rhys_factor": {"HSE06": 24.0, "DD-r²SCAN": 46.0, "HISS": 45.0, "r²SCAN": 27.0}}, {"charge": -2, "net_spin_μB": 0, "structure_in_HSE06": "One C lies between the sites, with 2 O at 1.48 to 1.65 Å and 1 Hf at 2.11 Å. One Hf lies 0.35 Å from a 6-fold site of Al, with 6 O at 2.00 to 2.31 Å and 1 C at 2.11 Å. A 6-fold site of Al is empty, 1.43 Å from the C and 3.50 Å from the Hf. Those two atoms are 2.11 Å apart.", "relaxation_energy_eV": {"HSE06": 1.38, "DD-r²SCAN": 1.9, "HISS": 1.88, "r²SCAN": 1.38}, "phonon_energy_meV": {"HSE06": 49, "DD-r²SCAN": 51, "HISS": 52, "r²SCAN": 35}, "Huang_Rhys_factor": {"HSE06": 24.0, "DD-r²SCAN": 33.0, "HISS": 32.0, "r²SCAN": 31.0}}], "electron_capture": {"reaction": "C_Al–Hf_Al(-1) + e⁻ → C_Al–Hf_Al(-2)", "centre": "repulsive", "energy_released_eV": {"HSE06": 1.11, "DD-r²SCAN": 2.29, "HISS": 2.02, "r²SCAN": 1.0}, "barrier_on_the_curves_eV": {"HSE06": 0.01, "DD-r²SCAN": 0.06, "HISS": 0.01, "r²SCAN": 0.04}, "Marcus's_barrier_eV": {"HSE06": 0.02, "DD-r²SCAN": 0.02, "HISS": 0.05, "r²SCAN": 0.06}, "emitted_light_eV": {"DD-r²SCAN": 0.39, "HISS": 0.14}, "absorbed_light_that_frees_the_carrier_eV": {"HSE06": 2.63, "DD-r²SCAN": 5.79, "HISS": 5.59, "r²SCAN": 2.84}, "direct_multiphonon_cross_section_at_300_K_cm²": {"HSE06": 3.1e-18}, "in_HSE06": {"coupling_eV_per_u½Å": 0.011, "coupling_taken_at": "C_Al–Hf_Al(-2)", "Sommerfeld_factor_at_300_K": 0.011, "coefficient_at_300_K_cm³_per_s": 5.9e-11, "cross_section_cm²": {"150 K": 8.9e-19, "450 K": 5.2e-18}, "its_activation_energy_near_300_K_eV": 0.04}}, "hole_capture": {"reaction": "C_Al–Hf_Al(-2) + h⁺ → C_Al–Hf_Al(-1)", "centre": "attractive", "energy_released_eV": {"HSE06": 7.0, "DD-r²SCAN": 7.86, "HISS": 7.42, "r²SCAN": 6.15}, "barrier_rests_on_an_extended_curve_in": "DD-r²SCAN and HISS", "barrier_on_the_curves_eV": {"HSE06": "over 2.5", "DD-r²SCAN": "over 2.5", "HISS": "over 2.5", "r²SCAN": "over 2.5"}, "Marcus's_barrier_eV": {"HSE06": "over 2.5", "DD-r²SCAN": 2.46, "HISS": 2.02, "r²SCAN": "over 2.5"}, "emitted_light_eV": {"HSE06": 5.48, "DD-r²SCAN": 4.36, "HISS": 3.85, "r²SCAN": 4.32}, "its_width_at_0_K_eV": {"HSE06": 0.75, "DD-r²SCAN": 0.65, "HISS": 0.66, "r²SCAN": 0.69}, "absorbed_light_that_frees_the_carrier_eV": {"DD-r²SCAN": 9.76, "HISS": 9.31}, "doubts_on_the_cross_section": "In HSE06 the capture releases over three times its relaxation energy, where one vibration gives far too little, and other routes usually take over. An attractive centre often captures much faster through its hydrogen-like states.", "direct_multiphonon_cross_section_at_300_K_cm²": {"HSE06": "under 1e-24"}, "in_HSE06": {"coupling_eV_per_u½Å": 0.0037, "coupling_taken_at": "C_Al–Hf_Al(-1)", "Sommerfeld_factor_at_300_K": 31.0}}, "agreement_between_methods": {"the_level_lies": {"in the gap's upper half": "HSE06, DD-r²SCAN, HISS and r²SCAN"}, "the_lower_barrier_on_the_curves_is": {"the electron's": "HSE06, DD-r²SCAN, HISS and r²SCAN"}, "the_electron's_capture_is": {"not inverted": "HSE06 and r²SCAN", "inverted": "DD-r²SCAN and HISS"}, "the_hole's_capture_is": {"inverted": "HSE06, DD-r²SCAN, HISS and r²SCAN"}, "range_of_λ_among_the_hybrids_as_percent_of_its_mean": 56}, "atoms_in_HSE06": {"orbital_that_takes_the_carrier": "By Löwdin's projections at x = 0.5 and one k-point, which can make like atoms differ, it has 63% on C1 (mostly p), 14% on Hf1 (mostly d) and 6% on O9 (mostly p), and 0% on the half of the atoms that is furthest from the defect.", "bonds_and_near_distances_that_change_most_Å_from_-1_to_-2": ["O2–C1 1.463 → 1.645", "Al2–O1 2.206 → 2.043", "C1–Hf1 2.217 → 2.114", "O12–Hf1 2.224 → 2.310", "Al3–O2 2.018 → 1.937", "O13–Al1 2.210 → 2.282"], "columns": "atom | place at x = 0, in Å from the defect's middle | move to x = 1, in Å | moments at x = 0 and 1, in μB | Bader charges likewise", "nearest_atoms": ["C1 | 0.12 -0.16 0.27 | 0.08 0.11 -0.02 | 0.60 0.00 | 0.53 -0.03", "Hf1 | -0.05 0.07 -1.93 | 0.03 -0.02 0.07 | 0.04 0.00 | 2.61 2.49", "O1 | 1.47 0.00 0.71 | 0.12 0.06 0.04 | 0.08 0.00 | -1.47 -1.48", "O2 | -0.62 -1.34 0.71 | -0.02 -0.05 -0.02 | 0.08 0.00 | -1.47 -1.48", "O3 | -1.96 0.01 -1.36 | 0.00 -0.01 0.01 | 0.00 0.00 | -1.60 -1.61", "O4 | 0.78 1.78 -1.35 | 0.04 0.03 -0.02 | 0.00 0.00 | -1.61 -1.62", "O5 | 1.00 -1.59 -1.45 | 0.02 -0.07 -0.05 | 0.03 0.00 | -1.61 -1.63", "O6 | -1.59 0.07 3.10 | -0.01 -0.01 0.01 | 0.00 0.00 | -1.71 -1.71", "O7 | 0.70 1.43 3.10 | -0.01 0.00 0.01 | 0.00 0.00 | -1.70 -1.71", "O8 | 0.73 -1.26 3.11 | 0.00 0.01 0.00 | 0.00 0.00 | -1.71 -1.71", "O9 | -1.17 1.73 0.78 | -0.10 0.14 0.06 | 0.08 0.00 | -1.67 -1.72", "O10 | -0.85 -1.20 -3.54 | 0.00 -0.01 0.00 | 0.00 0.00 | -1.66 -1.67", "O11 | 1.44 0.06 -3.54 | 0.00 0.00 0.00 | 0.00 0.00 | -1.66 -1.67", "O12 | -0.79 1.41 -3.53 | 0.00 0.01 -0.01 | 0.00 0.00 | -1.66 -1.68", "Al1 | -2.31 1.39 2.16 | -0.01 -0.01 0.03 | 0.01 0.00 | 2.59 2.59", "Al2 | 2.19 1.45 2.21 | -0.03 -0.04 -0.03 | 0.01 0.00 | 2.59 2.58", "Al3 | -2.49 -1.24 -0.04 | 0.05 0.01 0.03 | 0.01 0.00 | 2.58 2.58", "O13 | -3.30 2.80 0.79 | -0.07 0.02 -0.01 | 0.00 0.00 | -1.72 -1.72"]}, "curves_in_HSE06": {"columns": "x | Q in u½Å | the cell's energy in eV above its own minimum, of C_Al–Hf_Al(-1) | of C_Al–Hf_Al(-2). Brackets mark a point that the curve leaves out, as one charge's electrons are changing their state there or before it, and a dash one that wasn't obtained.", "points": ["-1.34 | -2.48 | 2.622 | (5.039)", "-1.01 | -1.87 | 1.419 | (3.853)", "-0.68 | -1.26 | 0.616 | 2.774", "-0.34 | -0.63 | 0.151 | 1.781", "0.00 | 0.00 | 0.000 | 0.982", "0.25 | 0.46 | 0.075 | 0.551", "0.50 | 0.92 | 0.293 | 0.244", "0.75 | 1.38 | 0.645 | 0.061", "1.00 | 1.84 | 1.125 | 0.000", "1.38 | 2.54 | 2.081 | 0.140", "1.79 | 3.29 | 3.401 | 0.600", "2.20 | 4.05 | 5.041 | 1.400", "2.64 | 4.86 | 7.060 | 2.601"]}, "host_crystal": {"primitive_cell_Å": ["-4.7596 0.0000 0.0000", "2.3798 -4.1219 0.0000", "-2.3798 1.3740 4.3321"], "supercell_matrix": [[-2, -3, -1], [0, 2, -1], [3, 0, -1]], "nearest_image_Å": 12.7, "means_over_directions_in_r²SCAN": {"optical_permittivity": 3.1, "static_permittivity": 10.1, "mean_longitudinal_optical_phonon_meV": 108}, "masses_of_one_band_and_valley_in_HSE06": {"electron": {"density_of_states": 0.38, "harmonic_mean": 0.38}, "hole": {"density_of_states": 2.1, "harmonic_mean": 0.9}}}, "notes_on_the_results": {"notes_with_values_in_HSE06_unless_they_name_another_method": ["In C_Al–Hf_Al(-1), C has left its site.", "C_Al–Hf_Al(-1) is never the lowest charge (a negative U), by at least 0.04 eV: 0 and -2 are equal at 5.86 eV from the valence band's edge.", "This C_Al–Hf_Al(-2) lies 1.17 eV above the lowest that was found at that charge, and so is metastable. The level between the two charges' lowest states is at 5.83 eV from the valence band's edge.", "In C_Al–Hf_Al(-2), C has left its site.", "The search for starts, in HSE06 or r²SCAN, met a state well under its own lowest C_Al–Hf_Al(-2), at this charge or another, in which the host had rearranged further or another defect had formed. That state wasn't taken as a start.", "At its own structure C_Al–Hf_Al(-2) has a lower electronic state than the one whose values are given: by 0.15 eV in r²SCAN (net spin 0 μB).", "In DD-r²SCAN, HISS and r²SCAN an atom ended over 0.25 Å from its start, so the values are for another structure than HSE06's.", "In DD-r²SCAN and HISS an atom moves by over 0.6 Å, so one straight vibration describes the change only roughly."]}, "run_times": ["HSE06 relaxation and search for lower electronic states in our DFT code, 4 runs (190 atoms): 24 to 34 s each on one H100.", "HSE06 in our DFT code: both charges' relaxations, the points of both curves, and the searches for lower electronic states (190 atoms): 197 s on one H100.", "HSE06 relaxation of the perfect supercell, and band edges in the primitive cell, in our DFT code (190 atoms): 22 s on one H200.", "HSE06 electron–phonon couplings with the band edges in our DFT code (190 atoms): 115 s on one H100.", "DD-r²SCAN in our DFT code: both charges' relaxations, the points of both curves, and the searches for lower electronic states (190 atoms): 370 s on one H100.", "DD-r²SCAN relaxation of the perfect supercell, and band edges in the primitive cell, in our DFT code (190 atoms): 14 s on one H200.", "HISS in our DFT code: both charges' relaxations, the points of both curves, and the searches for lower electronic states (190 atoms): 378 s on one H100.", "HISS relaxation of the perfect supercell, and band edges in the primitive cell, in our DFT code (190 atoms): 28 s on one H200.", "r²SCAN in our DFT code: both charges' relaxations, the points of both curves, and the searches for lower electronic states (190 atoms): 1,143 s on 32 vCPUs (Intel Xeon 6975P-C).", "r²SCAN relaxation of the perfect supercell, and band edges in the primitive cell, in our DFT code (190 atoms): 12 s on 32 vCPUs (AMD EPYC)."]}